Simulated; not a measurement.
{"formula": "Ta3Ga7", "space_group": "C2/m", "property": "Bader charges", "method": {"name": "r²SCAN, with Bader's analysis of the density", "program": "our DFT code", "known_error": "In our tests on over 100 crystals, our DFT code's and VASP's mean charges of an element differed by 0.01 e in the median, and by about 0.3 e at most, in perchlorates, where our DFT code's match a calculation with all the electrons."}, "notes": ["Sites are numbered by element in the order of the structure's list, and are given only where an element's atoms differ by 0.05 e or more.", "A Bader charge is not an oxidation state: in a salt it's usually smaller, and in an alloy it also counts how the atoms share the space.", "Our own script averages the atoms' charges, and gives any maximum of the density on a bond between two like atoms of a non-metal or metalloid to those atoms.", "Electrons between the atoms, as in an electride, count as an atom's unless the density has a maximum there.", "The values leave out spin–orbit coupling."], "structure": {"cell": {"a": 14.435, "b": 3.791, "c": 5.817, "beta": 96.85}, "sites": [["Ta", "2a", 0, 0, 0], ["Ta", "4i", 0.1899, 0, 0.6149], ["Ga", "2c", 0, 0, 0.5], ["Ga", "4i", 0.205, 0, 0.1048], ["Ga", "4i", 0.392, 0, 0.7016], ["Ga", "4i", 0.4083, 0, 0.2053]], "relaxed_in": "r²SCAN", "starting_structure": "a calculated one from the Alexandria database"}, "values": {"mean_charges_e": {"Ta": 0.68, "Ga": -0.29}, "charges_of_unlike_sites_e": {"Ta1": 0.77, "Ta2": 0.64, "Ga1": -0.32, "Ga2": -0.24, "Ga3": -0.3, "Ga4": -0.33}, "mean_basin_volumes_Å3": {"Ta": 16.4, "Ga": 15.6}}, "ground_state": {"method": "r²SCAN", "program": "our DFT code", "energy_above_hull_meV_per_atom": 112, "magnetic_order": "none"}, "run_times": {"this_property": ["Our DFT code, r²SCAN single point with Bader charges (10 atoms, 588 k-points): 25 s on 16 vCPUs (Intel Xeon)."]}}